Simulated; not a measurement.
{"material": "amorphous Si₆₂B₃₈ oxide", "family": "silicate glasses and oxynitrides", "design": {"base": "Si", "second": "B", "second_percent": 38, "third": null, "third_percent": 0, "fourth": null, "fourth_percent": 0, "nitrogen": 0}, "nominal_atomic_percent": {"B": 13.52, "O": 64.41, "Si": 22.06}, "method": "One cell of this glass, which learned potentials quenched from the melt and DFT then relaxed. One cell's values scatter about the glass's. Springs kept the hot anions from pairing. So fast a quench leaves more disorder than a real glass has, and the composition may really crystallise or unmix. VASP then calculated the cells in r²SCAN+rVV10 at one k-point, without spin. A cell counts as relaxed if no force is over 0.15 eV/Å. A learned potential proposes how the ions follow a strain or a field, and directions in which it slides are pinned. That can leave one cell's modulus a fifth too high. The moduli are Voigt's averages, an upper bound. Neighbours are counted within 1.32 times the cation's usual distance to its three nearest anions, and their means are over the cations. The mean bond length averages each kind of bond's median. The formation energy is from the elements' crystals and molecules, whose runs had their own cutoff and k-meshes, with no correction. The electrons' responses are plain r²SCAN's. The spectrum is of independent electrons on a finer mesh, with the empty bands raised by HSE06's shift. Tauc's line is fitted where α is 30,000 to 200,000 per cm, and no gap is given where it ends well below the cells' lowest transitions. The index is at 633 nm, from ε∞ in a finite field, with that spectrum's dispersion.", "check_against_measurements": {"summary": "Against measurements on dense films and bulk glasses of oxides and oxynitrides, this method's mean error, and its root-mean-square error in a change, were: density 1% low and 5% (45 cases); Young's modulus 18% low and 21% (29 cases); index 1% high and 3% (34 cases); dielectric constant κ 3% low and 37% (76 cases); Tauc gap 13% low and 23% (31 cases, and 1 with no value). Over amorphous materials of all sorts, they were 1% high and 2% for 50 bond lengths, and 1% high and 13% for 53 coordination numbers. No formation energy or thermal conductivity was compared.", "properties": {"density": {"bar": "met", "least_change_taken_as_resolved": "12%"}, "Young's modulus": {"bar": "missed, with an error in a change of 21% (23% among films), against a bar of 11% and 64% for predicting no change", "least_change_taken_as_resolved": "26%"}, "refractive index": {"bar": "missed, with an error in a change of 4.1% among films, against a bar of 3.5% and 19% for predicting no change", "least_change_taken_as_resolved": "7%"}, "dielectric constant κ": {"bar": "missed, with an error in a change of 37% (45% among films), against a bar of 15% and 90% for predicting no change", "least_change_taken_as_resolved": "57%"}, "Tauc gap": {"bar": "missed, with an error in a change of 23%, against a bar of 9% and 39% for predicting no change", "least_change_taken_as_resolved": "26%"}, "mean bond length": {"bar": "missed, with an error in a change of 2.7% among films, against a bar of 2% and 22% for predicting no change", "least_change_taken_as_resolved": "4%"}, "mean coordination number": {"bar": "missed, with an error in a change of 13% (15% among films), against a bar of 10% and 69% for predicting no change", "least_change_taken_as_resolved": "17%"}}}, "atoms_in_the_cell": {"B": 14, "O": 67, "Si": 23}, "density_g_per_cm3": 2.059, "youngs_modulus_gpa": 47.452, "mean_coordination": 3.622, "mean_bond_length_angstrom": 1.539, "formation_energy_ev_per_atom": -2.829, "bulk_modulus_gpa": 28.313, "shear_modulus_gpa": 19.437, "failures": [], "structure_from_the_learned_potential": {"cubic_cell_side_angstrom": 11.488, "positions_angstrom": {"B": [[3.597, 5.512, 8.553], [2.484, 7.606, 7.937], [0.371, 3.82, 6.177], [6.711, 3.297, 7.295], [10.308, 5.654, 5.231], [5.845, 11.178, 8.938], [5.003, 0.136, 2.018], [8.352, 7.149, 5.123], [5.98, 8.444, 0.641], [2.748, 10.76, 6.37], [2.676, 10.593, 1.917], [1.221, 9.298, 10.631], [5.54, 4.785, 5.831], [10.849, 1.189, 10.205]], "O": [[8.996, 5.966, 5.399], [2.868, 6.318, 7.719], [4.316, 6.009, 9.579], [0.809, 2.672, 5.554], [2.13, 1.943, 7.705], [0.452, 4.764, 2.873], [10.656, 2.504, 9.83], [11.093, 6.534, 4.527], [8.791, 11.448, 7.332], [6.449, 9.398, 11.294], [4.524, 4.943, 4.953], [4.501, 4.959, 0.516], [11.288, 0.8, 6.965], [0.946, 4.231, 7.353], [6.034, 6.144, 3.147], [1.287, 8.03, 7.41], [10.731, 9.781, 7.439], [11.374, 3.831, 0.477], [2.958, 9.235, 1.835], [2.076, 0.249, 5.681], [10.474, 0.172, 9.374], [3.506, 4.164, 8.298], [7.978, 6.793, 1.363], [0.345, 9.073, 9.638], [10.772, 4.474, 5.696], [5.955, 9.726, 4.589], [11.463, 0.868, 11.394], [2.564, 10.719, 7.734], [3.445, 5.779, 2.862], [10.432, 7.301, 8.369], [5.918, 3.539, 6.207], [5.858, 0.363, 3.054], [2.336, 10.088, 10.4], [0.568, 2.065, 2.226], [6.753, 0.062, 9.901], [2.504, 6.658, 0.698], [6.648, 5.409, 10.61], [8.86, 5.37, 9.187], [4.662, 10.621, 9.337], [7.425, 2.152, 7.362], [8.127, 11.265, 0.682], [7.211, 0.439, 5.295], [6.251, 8.523, 2.003], [6.128, 11.366, 7.618], [0.951, 8.682, 0.324], [8.149, 10.542, 3.241], [7.876, 7.867, 6.186], [5.402, 8.382, 6.798], [1.21, 7.486, 2.761], [5.252, 7.424, 0.123], [5.46, 0.154, 0.728], [6.21, 5.906, 6.23], [3.532, 9.881, 5.687], [6.738, 4.182, 8.321], [9.705, 7.229, 10.91], [8.092, 7.584, 3.853], [1.407, 11.073, 1.75], [2.334, 3.931, 1.361], [6.863, 6.909, 8.502], [10.341, 11.459, 2.094], [1.563, 3.465, 9.83], [3.674, 11.454, 2.251], [4.327, 7.642, 4.529], [9.396, 9.047, 1.39], [3.281, 8.407, 8.692], [11.255, 5.271, 9.866], [10.468, 6.642, 1.87]], "Si": [[9.416, 7.469, 0.989], [10.316, 11.313, 7.793], [0.063, 3.769, 10.371], [7.397, 0.611, 6.885], [3.175, 5.307, 1.353], [6.718, 10.993, 11.427], [1.942, 8.02, 1.422], [6.58, 7.293, 6.971], [7.081, 7.255, 2.631], [1.216, 1.383, 6.468], [6.807, 10.994, 4.042], [7.273, 5.452, 9.129], [4.586, 6.174, 3.898], [4.801, 8.937, 5.387], [9.011, 10.56, 1.862], [3.223, 9.99, 9.029], [2.051, 3.447, 8.282], [0.08, 6.349, 3.0], [0.207, 0.641, 1.5], [5.177, 5.961, 10.945], [10.072, 6.33, 9.612], [11.441, 8.548, 8.176], [0.801, 3.612, 1.784]]}}, "structure_relaxed_by_dft": {"cubic_cell_side_angstrom": 11.466, "positions_angstrom": {"B": [[3.62, 5.498, 8.523], [2.495, 7.579, 7.893], [0.385, 3.85, 6.191], [6.68, 3.292, 7.285], [10.277, 5.688, 5.249], [5.835, 11.138, 8.91], [5.025, 0.117, 2.018], [8.319, 7.169, 5.156], [5.973, 8.42, 0.647], [2.739, 10.762, 6.34], [2.696, 10.552, 1.907], [1.205, 9.278, 10.594], [5.51, 4.796, 5.819], [10.864, 1.175, 10.181]], "O": [[8.978, 6.01, 5.486], [2.927, 6.305, 7.655], [4.308, 6.001, 9.568], [0.817, 2.704, 5.551], [2.101, 1.935, 7.717], [0.427, 4.748, 2.892], [10.666, 2.492, 9.793], [11.013, 6.566, 4.487], [8.768, 11.419, 7.362], [6.475, 9.343, 11.26], [4.481, 4.956, 4.951], [4.479, 4.934, 0.517], [11.251, 0.805, 6.931], [0.963, 4.239, 7.378], [6.006, 6.139, 3.153], [1.291, 7.979, 7.355], [10.725, 9.755, 7.397], [11.332, 3.812, 0.489], [2.964, 9.188, 1.801], [2.071, 0.284, 5.662], [10.506, 0.148, 9.353], [3.525, 4.144, 8.285], [7.951, 6.781, 1.371], [0.357, 9.008, 9.587], [10.782, 4.532, 5.719], [5.966, 9.705, 4.598], [0.002, 0.872, 11.378], [2.549, 10.693, 7.704], [3.416, 5.797, 2.841], [10.405, 7.268, 8.313], [5.9, 3.548, 6.187], [5.881, 0.362, 3.053], [2.308, 10.09, 10.371], [0.559, 2.049, 2.244], [6.756, 0.035, 9.866], [2.465, 6.628, 0.664], [6.641, 5.398, 10.605], [8.835, 5.341, 9.136], [4.653, 10.583, 9.311], [7.399, 2.149, 7.353], [8.143, 11.221, 0.667], [7.241, 0.437, 5.286], [6.238, 8.522, 2.012], [6.108, 11.336, 7.587], [0.922, 8.67, 0.316], [8.151, 10.496, 3.232], [7.818, 7.91, 6.195], [5.344, 8.38, 6.806], [1.19, 7.473, 2.743], [5.226, 7.4, 0.155], [5.479, 0.112, 0.726], [6.184, 5.921, 6.212], [3.522, 9.894, 5.648], [6.682, 4.172, 8.319], [9.643, 7.217, 10.852], [8.07, 7.557, 3.87], [1.434, 11.046, 1.735], [2.304, 3.921, 1.368], [6.829, 6.897, 8.501], [10.347, 11.41, 2.096], [1.584, 3.484, 9.847], [3.702, 11.391, 2.262], [4.299, 7.651, 4.515], [9.392, 9.009, 1.384], [3.247, 8.386, 8.688], [11.226, 5.269, 9.861], [10.455, 6.595, 1.813]], "Si": [[9.388, 7.439, 0.964], [10.307, 11.28, 7.775], [0.067, 3.766, 10.362], [7.389, 0.607, 6.879], [3.149, 5.292, 1.342], [6.732, 10.943, 11.393], [1.922, 7.996, 1.398], [6.535, 7.303, 6.976], [7.062, 7.249, 2.645], [1.201, 1.403, 6.455], [6.821, 10.968, 4.04], [7.247, 5.434, 9.116], [4.551, 6.181, 3.888], [4.783, 8.94, 5.375], [9.016, 10.521, 1.856], [3.205, 9.973, 9.006], [2.063, 3.442, 8.296], [0.059, 6.337, 2.981], [0.228, 0.625, 1.5], [5.165, 5.945, 10.935], [10.039, 6.312, 9.566], [11.425, 8.507, 8.121], [0.776, 3.595, 1.802]]}}, "run_times": ["melt and quench on the learned potential PET-MAD-S 1.6 (with VASP's single points, to correct its pressure), 6 runs (101 to 104 atoms): 5,650 to 7,443 s each on 4 vCPUs (AMD EPYC).", "r²SCAN+rVV10 relaxation in VASP, 6 runs (101 to 104 atoms): 232 to 429 s each on 16 vCPUs (AMD EPYC, Intel Xeon).", "r²SCAN response to a field in VASP, 4 runs (101 to 104 atoms): 1,129 to 1,449 s each on 16 vCPUs (AMD EPYC).", "r²SCAN response to a field in VASP (again, by damped steps, as the Born charges had missed their sum rule), 4 runs (101 to 104 atoms): 959 to 2,070 s each on 16 vCPUs (AMD EPYC, Intel Xeon).", "r²SCAN+rVV10 force constants in VASP, 4 runs (101 to 104 atoms): 422 to 773 s each on 16 vCPUs (AMD EPYC, Intel Xeon).", "r²SCAN+rVV10 elastic constants in VASP, 6 runs (101 to 104 atoms): 752 to 1,193 s each on 16 vCPUs (AMD EPYC).", "HSE06 levels in VASP, 4 runs (101 to 104 atoms): 120 to 221 s each on 16 vCPUs (AMD EPYC, Intel Xeon).", "r²SCAN optical spectrum in VASP, 4 runs (101 to 104 atoms): 351 to 750 s each on 16 vCPUs (AMD EPYC, Intel Xeon)."]}